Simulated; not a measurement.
{"formula": "Y2Cu3Au", "space_group": "Imm2", "property": "optical response and colour of a metal", "method": {"name": "r²SCAN", "program": "dft", "known_error": "In our tests on 21 metals, its reflectance near 633 nm missed the measured one by 4 percentage points in the median, but by 19 to 28 in copper, TiN and AuAl₂, and in an earlier test by 38 in VN."}, "notes": ["The spectrum is that of independent particles, without local fields or spin–orbit coupling. The free electrons' damping isn't calculated, but taken as 0.1 eV. The transitions between bands are smeared by 0.1 eV, and their lifetimes, which would smooth peaks and dips, are left out.", "A reflectance is a flat surface's at normal incidence, and the colour is that of its mirror reflection in daylight. They and ε are means over polarisations. The film is free-standing and has that mean ε, and the sunlight is AM1.5G. The sphere is far smaller than the wavelength, and a value for a range is a mean over photon energy. The dip is the lowest clear local minimum from 390 to 750 nm, and its place is only rough.", "r²SCAN puts the filled d bands of Cu too high, so any transitions from them begin too low, in a true metal by some tenths of an eV.", "The lowest plasmon is taken as the first energy at which ε₁ rises through zero with an ε₂ under 2, or under 5 if that zero is sharp. The strongest peak of energy loss can lie far higher. Over 8 eV ε₁ often grazes zero, so the plasmon can be many eV wide, and another zero could have counted. Its energy hasn't been tested against measurement."], "structure": {"cell": {"a": 3.842, "b": 3.889, "c": 15.692}, "sites": [["Y", "2a", 0, 0, 0], ["Y", "2b", 0, 0.5, 0.2603], ["Cu", "2a", 0, 0, 0.4239], ["Cu", "2a", 0, 0, 0.5759], ["Cu", "2b", 0, 0.5, 0.8401], ["Au", "2b", 0, 0.5, 0.6757]], "relaxed_in": "r²SCAN", "starting_structure": "a calculated one from the Alexandria database"}, "values": {"unscreened_plasma_energy_of_free_electrons_eV": 4.07, "least_unscreened_plasma_energy_over_polarisations_eV": 3.48, "polarisation_of_plasmon_and_onset": "along b", "lowest_plasmon_eV": 11.99, "interband_onset_eV": null, "reflectance_percent": {"450 nm": 45, "550 nm": 62, "633 nm": 70, "650 nm": 70}, "permittivity_at_633_nm": {"ε1": -11, "ε2": 13}, "dip_in_reflectance": {"wavelength_nm": 390, "reflectance_percent": 39}, "interband_ε2": {"0.5 eV": 138, "0.75 eV": 68, "1 eV": 31, "1.25 eV": 18, "1.5 eV": 20, "2 eV": 12, "3 eV": 7.1, "5 eV": 5.9}, "plasmonic_quality_−ε1/ε2_at_633_nm": 0.85, "colour_CIELAB": {"L*": 83, "a*": 2, "b*": 16, "C*": 17}, "sunlight_absorbed_by_an_opaque_piece_percent": 34, "daylight_through_a_10_nm_film_percent": 39, "width_of_hyperbolic_range_eV": 0.0, "absorption_of_a_small_sphere_in_water_um2_per_um3": {"400 to 700 nm": 28, "700 to 1350 nm": 4.9}, "mean_interband_ε2_from_800_to_2500_nm": 48}, "ground_state": {"method": "r²SCAN", "program": "dft", "energy_above_hull_meV_per_atom": 78, "magnetic_order": "none"}, "notes_on_the_results": {"notes": ["The free electrons' plasma energy is 4.07 eV (4.2 along a, 4.4 along b and 3.5 along c). The plasmon is given for light polarised along b, where the crystal conducts best. With the transitions between bands, the lowest plasmon lies at 11.99 eV, where that polarisation's ε₁ rises through zero and ε₂, with the free electrons' part, is 1.0.", "Up to 8 eV, the mean ε₂ of the transitions between bands has local peaks of 137 at 0.4 eV and 9.0 at 3.4 eV. For light polarised along b, the ε₂ of the transitions between bands is already over 1 at 0.3 eV, the lowest energy that is looked at, so no onset is given. A clear window, in which it stays under 1 just above the plasmon, is looked for only where the plasmon lies under 5 eV.", "At 633 nm, by axis, ε is −11 + 15i along a, −9.9 + 17i along b and −12 + 6.3i along c. Depending on the polarisation, it reflects 67% along a, 65% along b and 78% along c, a contrast of 13 points.", "The absorption of a small sphere of it in water has no strong, clear peak between 0.5 and 5 eV, but rises to 78 μm² per μm³ by 5 eV. The sphere's plasmon needs ε₁ near −3.5 and a small ε₂.", "From 4.05 eV to 4.80 eV, ε₁ is negative for one polarisation and positive for another, and that is the widest of several such stretches. But to count as hyperbolic it has to be larger in size than ε₂ in both, and no such range is 0.05 eV wide. Within that stretch it comes nearest at 4.52 eV, where ε is −0.80 + 6.6i along a, −1.1 + 5.9i along b and 1.1 + 6.3i along c."]}, "run_times": {"this_property": ["r²SCAN single point with independent-particle optics (6 atoms, 512 k-points, 97 bands, k·p interpolation between the k-points): 2.7 min on 4 vCPUs (Intel Xeon)."]}}